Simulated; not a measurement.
{"series": "Ions by the loss of OMe from SiBr(OMe)ₙ, in the gas", "what_changes": "the number of OMe ligands, n", "about": "These values are gathered from the members' own records, and the series may have further members that aren't given here. A pair of members is compared in the methods that have both. The methods disagree on it if two put it in opposite orders, each by more than any stated margin, and it's otherwise too close to tell if one is within that margin. Signs are counted likewise. A percentage is null where the mean size is within the margin. Agreement between methods doesn't show that they're right.", "quantities": [{"quantity": "the threshold at 0 K of dissociative attachment, with the electron on what is lost, in eV", "methods_and_checks": ["A threshold is the least energy that an electron has to bring for the parts at rest, with no barrier or resonance calculated, and a negative one means that the step gives out energy. Single points in PySCF, in a triple-zeta basis with diffuse functions (quadruple zeta for CCSD(T)), on ωB97X-D3(BJ) structures, with a shared spin–orbit shift and, unless the value is vertical, zero-point energy. A member may never have been made. Each ion has the lowest form that any start reached. Other isomers weren't searched for, and may lie lower. Thresholds of attachment aren't checked against measurements."], "members": [{"member": "e⁻ + SiBr(OMe) → SiBr + OCH3⁻", "ωB97M-V": 3.32, "PBE0-D3(BJ)": 3.14, "r²SCAN-D4": 3.11, "B2GP-PLYP-D3(BJ)": 3.25, "CCSD(T)": 3.24}, {"member": "e⁻ + SiBr(OMe)2 → SiBr(OMe) + OCH3⁻", "ωB97M-V": 1.22, "PBE0-D3(BJ)": 1.45, "r²SCAN-D4": 1.55, "B2GP-PLYP-D3(BJ)": 1.42, "CCSD(T)": 1.36}, {"member": "e⁻ + SiBr(OMe)3 → SiBr(OMe)2 + OCH3⁻", "ωB97M-V": 3.74, "PBE0-D3(BJ)": 3.49, "r²SCAN-D4": 3.43, "B2GP-PLYP-D3(BJ)": 3.66, "CCSD(T)": 3.75}], "agreement": {"margin": 0.05, "all methods": {"on_each_member's_sign": {"agree": 3, "disagree": 0}, "on_each_pair's_order": {"agree": 3, "disagree": 0}}, "PBE0-D3(BJ) against ωB97M-V": {"on_each_member's_sign": {"agree": 3, "disagree": 0}, "on_each_pair's_order": {"agree": 3, "disagree": 0}, "mean_difference": -0.0667, "mean_absolute_difference_as_percent_of_the_mean_size": 8.0, "mean_absolute_difference_in_changes_between_members_as_percent_of_their_mean_size": 19.0}, "r²SCAN-D4 against ωB97M-V": {"on_each_member's_sign": {"agree": 3, "disagree": 0}, "on_each_pair's_order": {"agree": 3, "disagree": 0}, "mean_difference": -0.0633, "mean_absolute_difference_as_percent_of_the_mean_size": 10.3, "mean_absolute_difference_in_changes_between_members_as_percent_of_their_mean_size": 25.4}, "B2GP-PLYP-D3(BJ) against ωB97M-V": {"on_each_member's_sign": {"agree": 3, "disagree": 0}, "on_each_pair's_order": {"agree": 3, "disagree": 0}, "mean_difference": 0.0167, "mean_absolute_difference_as_percent_of_the_mean_size": 4.2, "mean_absolute_difference_in_changes_between_members_as_percent_of_their_mean_size": 11.1}, "CCSD(T) against ωB97M-V": {"on_each_member's_sign": {"agree": 3, "disagree": 0}, "on_each_pair's_order": {"agree": 3, "disagree": 0}, "mean_difference": 0.0233, "mean_absolute_difference_as_percent_of_the_mean_size": 2.8, "mean_absolute_difference_in_changes_between_members_as_percent_of_their_mean_size": 8.7}}}, {"quantity": "the threshold at 0 K of dissociative ionisation, in eV", "methods_and_checks": ["A threshold is the least energy that an electron has to bring for the parts at rest, with no barrier or resonance calculated, and a negative one means that the step gives out energy. Single points in PySCF, in a triple-zeta basis with diffuse functions (quadruple zeta for CCSD(T)), on ωB97X-D3(BJ) structures, with a shared spin–orbit shift and, unless the value is vertical, zero-point energy. A member may never have been made. Each ion has the lowest form that any start reached. Other isomers weren't searched for, and may lie lower. The check that follows covers only the members that are marked as within it. On 16 measured thresholds of dissociative ionisation (of halomethanes, three hydrides and three carbonyls), ωB97M-V is off by a mean of 0.25 eV (2.1%), which passes the limit of 3% that was set beforehand, as do its trends."], "members": [{"member": "e⁻ + SiBr(OMe) → SiBr⁺ + OCH3 + 2 e⁻", "ωB97M-V": 11.88, "PBE0-D3(BJ)": 11.9, "r²SCAN-D4": 11.92, "B2GP-PLYP-D3(BJ)": 11.98, "CCSD(T)": 12.05}, {"member": "e⁻ + SiBr(OMe)2 → SiBr(OMe)⁺ + OCH3 + 2 e⁻", "ωB97M-V": 11.69, "PBE0-D3(BJ)": 11.67, "r²SCAN-D4": 11.65, "B2GP-PLYP-D3(BJ)": 11.78, "CCSD(T)": 11.9}, {"member": "e⁻ + SiBr(OMe)3 → SiBr(OMe)2⁺ + OCH3 + 2 e⁻", "ωB97M-V": 11.73, "PBE0-D3(BJ)": 11.6, "r²SCAN-D4": 11.58, "B2GP-PLYP-D3(BJ)": 11.72, "CCSD(T)": 11.87}], "agreement": {"margin": 0.05, "all methods": {"on_each_member's_sign": {"agree": 3, "disagree": 0}, "on_each_pair's_order": {"agree": 2, "disagree": 0, "too_close_to_tell": 1}}, "PBE0-D3(BJ) against ωB97M-V": {"on_each_member's_sign": {"agree": 3, "disagree": 0}, "on_each_pair's_order": {"agree": 2, "disagree": 0, "too_close_to_tell": 1}, "mean_difference": -0.0433, "mean_absolute_difference_as_percent_of_the_mean_size": 0.5, "mean_absolute_difference_in_changes_between_members_as_percent_of_their_mean_size": 78.9}, "r²SCAN-D4 against ωB97M-V": {"on_each_member's_sign": {"agree": 3, "disagree": 0}, "on_each_pair's_order": {"agree": 2, "disagree": 0, "too_close_to_tell": 1}, "mean_difference": -0.05, "mean_absolute_difference_as_percent_of_the_mean_size": 0.7, "mean_absolute_difference_in_changes_between_members_as_percent_of_their_mean_size": 100.0}, "B2GP-PLYP-D3(BJ) against ωB97M-V": {"on_each_member's_sign": {"agree": 3, "disagree": 0}, "on_each_pair's_order": {"agree": 2, "disagree": 0, "too_close_to_tell": 1}, "mean_difference": 0.06, "mean_absolute_difference_as_percent_of_the_mean_size": 0.6, "mean_absolute_difference_in_changes_between_members_as_percent_of_their_mean_size": 57.9}, "CCSD(T) against ωB97M-V": {"on_each_member's_sign": {"agree": 3, "disagree": 0}, "on_each_pair's_order": {"agree": 2, "disagree": 0, "too_close_to_tell": 1}, "mean_difference": 0.173, "mean_absolute_difference_as_percent_of_the_mean_size": 1.5, "mean_absolute_difference_in_changes_between_members_as_percent_of_their_mean_size": 36.8}}}, {"quantity": "the threshold at 0 K of dissociative attachment, with the electron on what remains, in eV", "methods_and_checks": ["A threshold is the least energy that an electron has to bring for the parts at rest, with no barrier or resonance calculated, and a negative one means that the step gives out energy. Single points in PySCF, in a triple-zeta basis with diffuse functions (quadruple zeta for CCSD(T)), on ωB97X-D3(BJ) structures, with a shared spin–orbit shift and, unless the value is vertical, zero-point energy. A member may never have been made. Each ion has the lowest form that any start reached. Other isomers weren't searched for, and may lie lower. Thresholds of attachment aren't checked against measurements."], "members": [{"member": "e⁻ + SiBr(OMe) → SiBr⁻ + OCH3", "ωB97M-V": 3.54, "PBE0-D3(BJ)": 3.1, "r²SCAN-D4": 3.02, "B2GP-PLYP-D3(BJ)": 3.46, "CCSD(T)": 3.43}, {"member": "e⁻ + SiBr(OMe)2 → SiBr(OMe)⁻ + OCH3", "ωB97M-V": 2.19, "PBE0-D3(BJ)": 2.13, "r²SCAN-D4": 2.2, "B2GP-PLYP-D3(BJ)": 2.37, "CCSD(T)": 2.32}, {"member": "e⁻ + SiBr(OMe)3 → SiBr(OMe)2⁻ + OCH3", "ωB97M-V": 2.88, "PBE0-D3(BJ)": 2.81, "r²SCAN-D4": 2.84, "B2GP-PLYP-D3(BJ)": 3.06, "CCSD(T)": 3.07}], "agreement": {"margin": 0.05, "all methods": {"on_each_member's_sign": {"agree": 3, "disagree": 0}, "on_each_pair's_order": {"agree": 3, "disagree": 0}}, "PBE0-D3(BJ) against ωB97M-V": {"on_each_member's_sign": {"agree": 3, "disagree": 0}, "on_each_pair's_order": {"agree": 3, "disagree": 0}, "mean_difference": -0.19, "mean_absolute_difference_as_percent_of_the_mean_size": 6.6, "mean_absolute_difference_in_changes_between_members_as_percent_of_their_mean_size": 28.1}, "r²SCAN-D4 against ωB97M-V": {"on_each_member's_sign": {"agree": 3, "disagree": 0}, "on_each_pair's_order": {"agree": 3, "disagree": 0}, "mean_difference": -0.183, "mean_absolute_difference_as_percent_of_the_mean_size": 6.6, "mean_absolute_difference_in_changes_between_members_as_percent_of_their_mean_size": 39.3}, "B2GP-PLYP-D3(BJ) against ωB97M-V": {"on_each_member's_sign": {"agree": 3, "disagree": 0}, "on_each_pair's_order": {"agree": 3, "disagree": 0}, "mean_difference": 0.0933, "mean_absolute_difference_as_percent_of_the_mean_size": 5.1, "mean_absolute_difference_in_changes_between_members_as_percent_of_their_mean_size": 19.3}, "CCSD(T) against ωB97M-V": {"on_each_member's_sign": {"agree": 3, "disagree": 0}, "on_each_pair's_order": {"agree": 3, "disagree": 0}, "mean_difference": 0.07, "mean_absolute_difference_as_percent_of_the_mean_size": 5.0, "mean_absolute_difference_in_changes_between_members_as_percent_of_their_mean_size": 22.2}}}]}